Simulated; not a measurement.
{"property": "formation energy and charge levels of a defect in a 2D semiconductor or insulator", "host": "monolayer MoSe₂ (2H)", "formula": "MoSe2", "defect": "an adatom of Cl", "symbol": "Cl_ad", "series": ["Adatoms on monolayer MoSe₂, with what is put in changing", "Monolayers with Cl as an adatom, with the host changing"], "method": "Plane-wave PAW DFT in our DFT code, on a free-standing monolayer that repeats only in its plane, with no symmetry and no vibrations. r²SCAN+rVV10 made 79 rough relaxations in a cell of 48 sites at one k-point, from different sites, remade bonds, random moves and net spins, and from the lowest neutral shapes among 120 relaxations in the learned potential PET-MAD and in another. r²SCAN+rVV10 relaxed the lowest few at each charge in the main cell of 108 sites at Γ, and HSE06, which has no dispersion here, relaxed the lowest few of those, and each charge's shape at the next. r²SCAN+rVV10 also tried HSE06's lowest. rev-vdW-DF2 relaxed only r²SCAN+rVV10's lowest, or failing that HSE06's. Each of these three functionals has its own lattice, which is held. Forces were brought under 0.025 eV/Å. The charges from −2 to +2 were tried. The screened hybrid is a single point on HSE06's structure. It is r²SCAN with a share of exact exchange that follows the sheet's calculated screening, from 6% at short range to 100% at long range. Spin–orbit coupling is only in the values that name it, which are single points with any moment along the normal. Each listed charge's lowest state in the main cell was tested by our DFT code's search for lower electronic states. A charged cell is corrected to a lone defect by our own form of the dielectric-slab correction (after Komsa and others, Phys. Rev. X 4, 031044), with r²SCAN+rVV10's static polarisabilities and the far atoms' potentials.", "lab_check_and_known_error": "This kind missed its lab check for levels, sites and ionisation energies, and passed it for the type of doping. The levels were measured by tunnelling in Mo and W dichalcogenides on substrates, while these sheets are free, and are themselves uncertain by 0.1 to 0.35 eV. With spin–orbit shifts added, HSE06's one-electron levels missed 21 measured depths by 0.30 eV on average (14% of the gap, against a mark of 10%), mostly by being shallower, and ordered 87% of clearly different pairs rightly. Its charge transition levels missed 12 by 0.29 eV (15%), the screened hybrid's by 0.27 (14%), and both ordered only 55% rightly. HSE06 had the measured type of doping in 24 of 26 cases, and the site, shape or spin in 10 of 14, some of them measured on thicker crystals, and two hosts' ionisation energies missed by 3% on average. Before doubtful measurements were set aside those were 25 of 29, 10 of 15 and, for three hosts, 6%. No formation energy was checked against a measurement. In r²SCAN+rVV10, and mostly in Mo and W dichalcogenides, a cell about twice as large moved formation energies and levels by 0.02 eV on average (under 1% of the mean energy or gap), though a shallow carrier's can move by 0.2. In that functional VASP repeated 49 formation energies to 0.02 eV on average (0.7% of their mean size), and 99 levels to under 0.01 eV (0.3% of the gap). In 59 cases from across this kind, a search with three times the starts found an HSE06 state that was over 0.1 eV lower (4% of a typical gap) at 10 of 195 charges, by up to 0.85 eV, though at none in a Mo or W dichalcogenide.", "definitions": "A defect counts as named while its guests stay near their sites and no other atom leaves its own by most of a bond. Other defects of the same atoms, such as swaps, weren't searched in full. Charge transition levels are thermodynamic, between the lowest shapes and spins found at each charge, and include the weakly screened energy of charging a sheet in vacuum. Of the band gaps, only the screened hybrid's and G₀W₀'s have that energy too, so a level just beyond another method's edge (a negative depth) can be inside a free sheet's gap. The screened hybrid's depths can be a few tenths of an eV too large, as its gap is mostly wider than G₀W₀'s and lacks spin–orbit coupling. A substrate or a dielectric would narrow the gap, and make donors and acceptors shallower. A carrier spreads over the cell if its mean weight on the outer half of the atoms is over 60% of that on all. A charge that is only such a carrier isn't counted, and a method that doesn't hold a charge has no value for its levels. A defect that is positive at mid-gap acts as a donor, and one that is negative as an acceptor, while a neutral one may still be a deep trap. There two charges are given where a level lies within 0.1 eV, and a neutral defect's spread carrier counts as given up. The screening length is 2π times the in-plane polarisability. One-electron levels are Kohn–Sham eigenvalues above that method's valence band, aligned by the far atoms with no charge correction. They're among the ten bands on either side of the last filled one, less those that spread over the cell. Without spin or spin–orbit coupling each holds two electrons. HSE06's solid reservoirs have r²SCAN+rVV10's cells, which are scaled to its own minimum unless they hold layers, chains or molecules. In a limit that is rich in one of the host's elements, the monolayer sets the other's, and no further compound is considered. A method in which the monolayer is unstable against its elements has no such limits. Heights count from the bent sheet, and nearest atoms are in Å from the defect's middle, with z along the normal. Moments are Hirshfeld's. A small v is a vacancy.", "notes": ["At the charge +2, r²SCAN+rVV10 didn't hold a further hole at the defect.", "At the charge -2, r²SCAN+rVV10 didn't hold a further electron at the defect."], "host_values": {"lattice_constants_Å": {"HSE06": [3.281], "r²SCAN+rVV10": [3.304], "rev-vdW-DF2": [3.304]}, "bonds_in_HSE06_Å": {"Mo–Se": [2.51]}, "band_gap_eV": {"HSE06": 1.98, "screened hybrid": 2.44, "r²SCAN+rVV10": 1.57, "rev-vdW-DF2": 1.49, "r²SCAN+rVV10 with spin–orbit coupling": 1.46, "G₀W₀ from r²SCAN, on HSE06's structure": 2.18}, "valence_band_from_the_vacuum_eV": {"HSE06": -5.72, "screened hybrid": -5.99, "r²SCAN+rVV10": -5.58, "rev-vdW-DF2": -5.53, "r²SCAN+rVV10 with spin–orbit coupling": -5.48}, "static_screening_length_in_r²SCAN+rVV10_Å": 49.5, "carriers_trapped_by_the_perfect_sheet": {"about": "In the same cells and methods, the sheet with no defect was searched for a pair of holes or of electrons that traps itself, from joined atoms and broken bonds, and in HSE06 for a single carrier, from a few distortions. A positive depth means that they are lower trapped than in the band, and a negative one that the state is metastable. No barrier to trapping was calculated, and none of this was checked against a measurement.", "states": [{"carriers": "an electron", "structure_in_HSE06": "No bond is made or broken. The largest moment is 0.53 μB, on Mo.", "transition": "(0/-1)", "below_the_conduction_band_eV": {"HSE06": -0.29, "screened hybrid": -0.07}}]}, "formation_energy_eV_per_formula_unit": {"HSE06": -2.31, "r²SCAN+rVV10": -2.05, "rev-vdW-DF2": -1.85}}, "formation_energy_when_neutral_eV": {"from Cl₂ gas": {"HSE06": 0.59, "r²SCAN+rVV10": 0.29, "rev-vdW-DF2": 0.26}}, "energy_released_as_the_free_neutral_atom_joins_the_sheet_eV": {"HSE06": 0.71, "r²SCAN+rVV10": 1.02, "rev-vdW-DF2": 1.16}, "charge_with_the_Fermi_level_at_mid_gap": {"HSE06": "0 or -1", "screened hybrid": "0 or -1", "r²SCAN+rVV10": "0 or -1", "rev-vdW-DF2": "-1"}, "charges_stable_within_the_gap": {"HSE06": [1, 0, -1], "screened hybrid": [1, 0, -1]}, "charge_transition_levels": [{"transition": "(+1/0)", "from_the_vacuum_eV": {"HSE06": -5.53, "screened hybrid": -5.61, "r²SCAN+rVV10": -5.58, "rev-vdW-DF2": -5.63, "r²SCAN+rVV10 with spin–orbit coupling": -5.58}, "above_the_valence_band_eV": {"HSE06": 0.2, "screened hybrid": 0.37, "r²SCAN+rVV10": 0.0, "rev-vdW-DF2": -0.1, "r²SCAN+rVV10 with spin–orbit coupling": -0.1}, "below_the_conduction_band_eV": {"HSE06": 1.78, "screened hybrid": 2.06, "r²SCAN+rVV10": 1.57, "rev-vdW-DF2": 1.59, "r²SCAN+rVV10 with spin–orbit coupling": 1.56}}, {"transition": "(0/-1)", "from_the_vacuum_eV": {"HSE06": -4.78, "screened hybrid": -4.82, "r²SCAN+rVV10": -4.84, "rev-vdW-DF2": -4.94, "r²SCAN+rVV10 with spin–orbit coupling": -4.84}, "above_the_valence_band_eV": {"HSE06": 0.95, "screened hybrid": 1.17, "r²SCAN+rVV10": 0.74, "rev-vdW-DF2": 0.59, "r²SCAN+rVV10 with spin–orbit coupling": 0.64}, "below_the_conduction_band_eV": {"HSE06": 1.03, "screened hybrid": 1.27, "r²SCAN+rVV10": 0.83, "rev-vdW-DF2": 0.9, "r²SCAN+rVV10 with spin–orbit coupling": 0.82}}], "agreement_of_the_methods": "HSE06, r²SCAN+rVV10 and rev-vdW-DF2 agree on the sign of the formation energy from the elements, and span 0.33 eV, or 56% of the largest. HSE06, screened hybrid, r²SCAN+rVV10 and rev-vdW-DF2 agree on its charge at mid-gap, though a level lies close to there. From the vacuum, the 4 functionals' (+1/0) levels span 0.10 eV, or 5% of HSE06's gap. From the vacuum, the 4 functionals' (0/-1) levels span 0.16 eV, or 8% of HSE06's gap.", "states": [{"charge": 1, "method": "HSE06", "net_spin_μB": 0, "structure": "One Cl lies 1.98 Å beyond the sheet's outer plane of atoms, in line with a site of Se along the normal, with 1 Se at 2.17 Å.", "Bader_charges_e": ["Cl -0.28"], "one_electron_levels_in_the_gap_eV": {"HSE06": ["1.25: empty, 42% on Se, 34% on Mo, 24% on Cl"], "r²SCAN+rVV10 with spin–orbit coupling": ["0.64 (×2): empty"]}, "charge_correction_eV": 0.73, "nearest_atoms": ["Cl 0.00 0.00 3.64", "Se 0.00 0.00 1.47", "Se -3.32 0.00 1.67", "Se -1.66 -2.88 1.67", "Se -1.66 2.88 1.67", "Se 1.67 -2.88 1.67", "Se 1.66 2.88 1.67", "Se 3.33 0.00 1.67"]}, {"charge": 0, "method": "HSE06", "net_spin_μB": 1, "structure": "One Cl lies 2.47 Å beyond the sheet's outer plane of atoms, leaning from its nearest atom, with 1 Se at 2.54 Å.", "largest_moments_μB": ["Cl 0.48", "Se 0.20", "Mo 0.09"], "Bader_charges_e": ["Cl -0.39"], "one_electron_levels_in_the_gap_eV": {"HSE06": ["1.12: down, empty, 40% on Cl, 33% on Se, 27% on Mo"], "r²SCAN+rVV10 with spin–orbit coupling": ["0.58: empty"]}, "nearest_atoms": ["Cl 0.00 0.00 4.12", "Se -0.29 0.17 1.60", "Se 1.35 -2.68 1.66", "Se 3.00 0.17 1.66", "Se -1.94 -2.68 1.66", "Se 1.35 3.02 1.66"]}, {"charge": -1, "method": "HSE06", "net_spin_μB": 0, "structure": "One Cl lies 2.46 Å beyond the sheet's outer plane of atoms, in a hollow, with 3 Se at 3.09 Å. No covalent bond's length joins the Cl to the sheet.", "Bader_charges_e": ["Cl -0.73"], "one_electron_levels_in_the_gap_eV": {"HSE06": ["0.04 (×2): filled, 77% on Cl, 13% on Se, 10% on Mo", "0.28: filled, 47% on Cl, 30% on Mo, 23% on Se"], "r²SCAN+rVV10 with spin–orbit coupling": ["0.08 (×2): filled", "0.15 (×2): filled", "0.26 (×2): filled"]}, "charge_correction_eV": 0.95, "nearest_atoms": ["Cl 0.00 0.00 4.12", "Se 1.64 0.95 1.68", "Se 0.00 -1.89 1.68", "Se -1.64 0.95 1.68", "Se 3.27 -1.89 1.66", "Se 0.00 3.79 1.66", "Mo 1.63 -0.94 0.02", "Se -3.28 -1.89 1.66", "Mo 0.00 1.89 0.02", "Mo -1.63 -0.94 0.02"], "next_states_found": [{"higher_by_eV": {"HSE06": 0.13}, "net_spin_μB": 0, "structure": "One Cl lies 2.61 Å beyond the sheet's outer plane of atoms, in line with a site of Mo along the normal, with 3 Se at 3.20 Å. No covalent bond's length joins the Cl to the sheet."}]}], "lowest_neutral_shapes_of_the_search": [{"method": "r²SCAN+rVV10, roughly, in the small cell", "above_the_lowest_eV": 0.0, "net_spin_μB": 1, "structure": "One Cl lies 2.41 Å beyond the sheet's outer plane of atoms, leaning from its nearest atom, with 1 Se at 2.53 Å."}, {"method": "r²SCAN+rVV10, roughly, in the small cell", "above_the_lowest_eV": 0.01, "net_spin_μB": 1, "structure": "One Cl lies 2.47 Å beyond the sheet's outer plane of atoms, in line with a site of Se along the normal, with 1 Se at 2.53 Å."}], "run_times": ["r²SCAN+rVV10 single point in our DFT code (48 atoms): 16 s on 4 vCPUs (AMD EPYC).", "r²SCAN+rVV10 rough relaxations of the search, up to eight in turn, in our DFT code, 17 runs (49 atoms): 110 to 8,617 s each on 4 vCPUs (AMD EPYC, Intel Xeon).", "relaxations with a learned potential, and not DFT (49 atoms): 11 s on one shared H100.", "relaxations with the learned potential PET-MAD, and not DFT (49 atoms): 87 s on 16 vCPUs (AMD EPYC).", "r²SCAN+rVV10 single point in our DFT code, 5 runs (108 to 109 atoms): 34 to 123 s each on 16 vCPUs (AMD EPYC, Intel Xeon).", "r²SCAN+rVV10 relaxation in our DFT code, 7 runs (109 atoms): 43 to 1,676 s each on 16 vCPUs (AMD EPYC, Intel Xeon).", "HSE06 single point in our DFT code (108 atoms): 18 s on one H200.", "HSE06 relaxation in our DFT code, 8 runs (109 atoms): 12 to 28 s each on one H200.", "HSE06 relaxation in our DFT code (109 atoms): 29 s on one H100.", "HSE06 search for a lower electronic state in our DFT code, 2 runs (109 atoms): 41 to 52 s each on one H200.", "r²SCAN+rVV10 search for a lower electronic state in our DFT code, 3 runs (109 atoms): 170 to 286 s each on 16 vCPUs (AMD EPYC).", "screened hybrid single point in our DFT code (108 atoms): 23 s on one H200.", "screened hybrid single point with a search for a lower electronic state in our DFT code (109 atoms): 38 s on one H100.", "rev-vdW-DF2 single point in our DFT code (108 atoms): 30 s on 16 vCPUs (AMD EPYC).", "rev-vdW-DF2 relaxation with a search for a lower electronic state in our DFT code, 3 runs (109 atoms): 44 to 170 s each on 16 vCPUs (AMD EPYC).", "r²SCAN+rVV10 spin–orbit single point in our DFT code (108 atoms): 14 s on one H200.", "r²SCAN+rVV10 spin–orbit single point with a search for a lower electronic state in our DFT code, 3 runs (109 atoms): 20 to 28 s each on one H200.", "screened hybrid single point with a search for a lower electronic state in our DFT code, 2 runs (109 atoms): 42 to 105 s each on one H200.", "HSE06 search for a lower electronic state in our DFT code (109 atoms): 51 s on one H100."]}